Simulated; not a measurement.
{"formula": "Mg2PoSe", "space_group": "I-42d", "property": "effective masses", "method": {"name": "r²SCAN+rVV10 without spin–orbit coupling or phonons, as the bare bands' conductivity masses, averaged over each edge's carriers at 300 K", "program": "The DFT code and BoltzTraP2 26.3.1", "known_error": "Without spin–orbit coupling, masses in compounds of Tl, Pb, Bi, Po or At can be far off, and in our tests on two lead chalcogenides were about four times the measured ones or more."}, "notes": ["A carrier's mass is the harmonic mean over directions.", "The distance to the next band is the least at one k-point, among the states within 0.1 eV of the edge.", "Spin–orbit coupling on its heavy atoms can change the masses markedly.", "The remaining notes are on the crystal's structure and ground state.", "Nearly all the compounds of Po from which the hull is built are copies of like elements' compounds, so a missing competing phase is likelier than usual.", "Without spin–orbit coupling, the gap in r²SCAN+rVV10 of a compound of Pb, Bi or Po can be far wider than the real one, as it is in PbTe and Bi₂Te₃.", "With spin–orbit coupling a gap in r²SCAN+rVV10 is usually too narrow, so it needn't be nearer the real one than the gap without."], "structure": {"cell": {"a": 6.287, "c": 12.45}, "sites": [["Mg", "8d", 0.2869, 0.25, 0.125], ["Po", "4a", 0, 0, 0], ["Se", "4b", 0, 0, 0.5]], "relaxed_in": "r²SCAN+rVV10", "starting_structure": "a guess, made by putting other elements into another crystal's structure, with its cell estimated from like compounds, by learned potentials and a fit to DFT's volumes"}, "values": {"electron_mass_mₑ": 0.16, "electron_density_of_states_mass_mₑ": 0.16, "effective_density_of_conduction_states_at_300_K_per_cm3": 1.6e+18, "conduction_bottom_at": "Γ", "distance_to_the_next_conduction_band_eV": 0.72, "hole_mass_mₑ": 1.8, "hole_masses_by_direction_mₑ": {"in the ab plane": 2.8, "along c": 1.1}, "hole_density_of_states_mass_mₑ": 2.3, "effective_density_of_valence_states_at_300_K_per_cm3": 9e+19, "valence_top_at": "Γ", "distance_to_the_next_valence_band_eV": 0.12}, "ground_state": {"method": "r²SCAN+rVV10", "program": "dft", "energy_above_hull_meV_per_atom": 30, "magnetic_order": "none"}, "run_times": {"this_property": ["r²SCAN+rVV10 single point with band energies, 2 runs (8 atoms, 36 k-points): 42 s (bands at 27 k-points) and 63 s (bands at 58 k-points) on 4 vCPUs (Intel Xeon).", "r²SCAN+rVV10 single point with band energies, 4 runs (8 atoms, 36 k-points): from 16 s (bands at 253 k-points) to 53 s (bands at 320 k-points) on 16 vCPUs, summing to 2.2 min.", "BoltzTraP2, band interpolation and Boltzmann transport (8 atoms, 4 bands, 464 irreducible k-points): 10 s on 4 vCPUs (AMD EPYC).", "Together these used 44 vCPU-minutes."]}}